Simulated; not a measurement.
{"formula": "Hf2RhIrAs2", "space_group": "Pm", "property": "effective masses", "method": {"name": "r²SCAN without spin–orbit coupling or phonons, as the bare bands' conductivity masses, averaged over each edge's carriers at 300 K", "program": "The DFT code and BoltzTraP2 26.3.1", "known_error": "We have no test on the edges of a gap that may lie between d levels, whose masses depend strongly on the functional."}, "notes": ["A carrier's mass is the harmonic mean over directions.", "The distance to the next band is the least at one k-point, among the states within 0.1 eV of the edge.", "A density-of-states mass gives the effective density of states at 300 K, and can lie under the conductivity mass where a band isn't parabolic.", "Spin–orbit coupling on its heavy atoms can change the masses markedly.", "The remaining notes are on the crystal's structure and ground state.", "The ground state's band edges weren't searched for again with spin–orbit coupling, so its gap with that may be too wide. The ground state's two gaps alone don't show whether spin–orbit coupling has inverted the bands."], "caution": "Some of these results are doubtful; see the notes after them.", "structure": {"cell": {"a": 7.436, "b": 4.293, "c": 14.236, "beta": 100.03}, "sites": [["Hf", "1a", 0, 0, 0], ["Hf", "1a", 0.2478, 0, 0.7499], ["Hf", "1a", 0.4981, 0, 0.5008], ["Hf", "1a", 0.7495, 0, 0.2484], ["Hf", "1b", 0.0023, 0.5, 0.5011], ["Hf", "1b", 0.2491, 0.5, 0.2484], ["Hf", "1b", 0.5, 0.5, 0.0011], ["Hf", "1b", 0.7522, 0.5, 0.7512], ["Rh", "1a", 0.1869, 0, 0.5631], ["Rh", "1a", 0.6876, 0, 0.0611], ["Rh", "1a", 0.9374, 0, 0.8135], ["Rh", "1b", 0.1862, 0.5, 0.0614], ["Ir", "1a", 0.4377, 0, 0.3128], ["Ir", "1b", 0.438, 0.5, 0.8132], ["Ir", "1b", 0.6882, 0.5, 0.5628], ["Ir", "1b", 0.9372, 0.5, 0.3131], ["As", "1a", 0.125, 0, 0.3754], ["As", "1a", 0.3744, 0, 0.124], ["As", "1a", 0.6254, 0, 0.8753], ["As", "1a", 0.8756, 0, 0.6258], ["As", "1b", 0.1244, 0.5, 0.8752], ["As", "1b", 0.3746, 0.5, 0.6255], ["As", "1b", 0.6249, 0.5, 0.3752], ["As", "1b", 0.8745, 0.5, 0.1241]], "relaxed_in": "r²SCAN", "starting_structure": "a calculated one from the Open Quantum Materials Database"}, "values": {"electron_mass_mₑ": 0.1, "electron_density_of_states_mass_mₑ": 0.084, "effective_density_of_conduction_states_at_300_K_per_cm3": 6.1e+17, "conduction_bottom_at": "Γ", "distance_to_the_next_conduction_band_eV": 0.99, "hole_mass_mₑ": 0.4, "hole_masses_by_direction_mₑ": {"at 3° from the normal to the ab plane": 0.38, "at 3° from a": 0.41, "along b": 0.42}, "hole_density_of_states_mass_mₑ": 1.3, "effective_density_of_valence_states_at_300_K_per_cm3": 3.9e+19, "valence_top_at": "Γ", "distance_to_the_next_valence_band_eV": 0.0}, "ground_state": {"method": "r²SCAN", "program": "dft", "energy_above_hull_meV_per_atom": 0, "magnetic_order": "none"}, "notes_on_the_results": {"notes": ["Three bands meet at the valence top, to within 5 meV.", "The gap of these bands, 0.24 eV, is well under HSE06's with spin–orbit coupling, 0.48, but HSE06 can overstate the gaps of such compounds, so either may be the nearer.", "The remaining notes are on the crystal's structure and ground state.", "In r²SCAN, a gap as narrow as this crystal's is often half the real one, or less."]}, "run_times": {"this_property": ["r²SCAN single point with band energies, 6 runs (24 atoms, 60 k-points): from 22 s (bands at 39 k-points) to 5.0 min (bands at 320 k-points) on 16 vCPUs, summing to 13 min.", "BoltzTraP2, band interpolation and Boltzmann transport (24 atoms, 12 bands, 726 irreducible k-points): 30 s on 4 vCPUs (AMD EPYC).", "Together these used 3.5 vCPU-hours."]}}